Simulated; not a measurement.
{"material": "P4₁2₁2 Ti₅Si₄(001) on Fm-3m TiN(100)", "family": "joints between two conductors", "design": {"substrate": "TiN", "film": "Ti5Si4", "fit": 1}, "method": "One abrupt interface between two stoichiometric slabs in vacuum, at 0 K, with the film strained to the substrate. Indices are on the axes of each space group's standard setting. Each crystal was relaxed beforehand in r²SCAN+rVV10 in VASP. The learned potential PET-MAD ranked its faces and endings, and with D3 chose the arrangement, and but for magnetic metals and some other magnets set the film's thinning and inner displacements and each slab's far face, which DFT holds as they are. r²SCAN+rVV10 in our DFT code (PAW, 480 eV, dipole correction) relaxed up to 6 Å on each side of the interface, and the same atoms of each slab alone, for up to three pairs of endings. The values are those of the pair with the highest work of separation less the cost of its two cuts, which is the potential's less what the bare slabs gain in DFT.", "check_against_measurements": {"summary": "The works were compared with published values for 30 pairs. The 6 pairs of solid elements, whose values rest on estimated surface energies, were 0.27 J/m² off (root mean square), but the 24 of a metal on a carbide, nitride or boride, mostly measured as liquid drops and then raised by 28% (the median by which the solid metals' calculated surface energies exceed their liquids' measured surface tensions), were 1.3 J/m² too high on average, and their differences hardly beat predicting none (1.15 against 1.26 J/m²). The work functions of 41 faces, nearly all of elements, were 0.31 eV off, and 0.11 eV too low on average. Works between other compounds, and the distance, are unchecked. About a fifth of the library was added after this comparison: most of its magnets, ordered alloys and semimetals, every crystal of over 24 atoms, and those with Pr, Nd or a noble gas.", "properties": {"work of separation": {"bar": "missed, with an error in a change of 1.18 J/m², against a bar of 0.45 and 1.44 for predicting no change", "least_change_taken_as_resolved": "1.45 J/m²"}, "contact potential": {"bar": "missed, with an error in a change of 0.41 eV, against a bar of 0.30 and 0.82 for predicting no change", "least_change_taken_as_resolved": "0.45 eV"}}}, "warnings": ["Only those faces of Ti₅Si₄ that have small cells were tried, so it may have one of lower energy.", "Nothing tests how far the two crystals would react in time, or whether this interface could be grown. Other faces, endings or oxygen contents can give very different values."], "substrate": {"formula": "TiN", "space_group": "Fm-3m", "lattice_lengths_A": [4.233, 4.233, 4.233], "face": "(100)", "cells_in_the_ending": 1, "outer_planes_before_relaxing": "TiN, TiN at 2.1 Å", "on_the_relaxed_bare_face": "each element's outermost atom lies at a depth of 0.0 Å for N and 0.2 Å for Ti", "bare_work_function_eV": 2.86}, "film": {"formula": "Ti5Si4", "space_group": "P4_12_12", "lattice_lengths_A": [6.679, 6.679, 12.144], "face": "(001)", "cells_in_the_ending": 1, "outer_planes_before_relaxing": "Ti, Ti at 0.4 Å, Si₂ at 0.9 Å, Ti₂ at 1.5 Å", "on_the_relaxed_bare_face": "each element's outermost atom lies at a depth of 0.0 Å for Ti and 0.4 Å for Si", "note": "The lattice lengths are the unstrained crystal's, and the bare levels the strained film's.", "bare_work_function_eV": 3.6}, "fit": "1 cell of Ti₅Si₄(001) on 5 of TiN(100), with [010] along [01-3], in 44.8 Å² and 96 atoms; the film is strained by +0.2% and +0.2% in the plane and +0.0% along its normal", "values": {"work_of_separation_J_per_m2": 2.46, "shortest_distance_across_A": 1.9, "contact_potential_eV": 0.74}, "standard_errors": {}, "definitions": {"work_of_separation_J_per_m2": "The energy to part the interface into two relaxed slabs, with the film still strained.", "shortest_distance_across_A": "The shortest distance between an atom of the substrate and one of the film.", "contact_potential_eV": "The film's work function less the substrate's, on the bare faces that join."}, "search": ["the learned potential PET-MAD, with D3's dispersion, relaxed 48 placings of 3 pairs of endings, and has a work of separation of 2.73 J/m² for this one", "TiN ends, before relaxing and in one cell of its face, in TiN, TiN at 2.1 Å", "Ti₅Si₄ ends, before relaxing and in one cell of its face, in Ti, Ti at 0.4 Å, Si₂ at 0.9 Å, Ti₂ at 1.5 Å", "Ti₅Si₄ is chiral, and the search may have laid it in either hand"], "other_endings": ["in the same DFT with Ti₅Si₄ ending in Si, Ti at 0.4 Å, Ti at 0.8 Å, Ti at 1.2 Å (the cut goes through a plane of Si₂, and leaves it partly filled, with Si), which ranks 0.22 J/m² behind: contact potential +1.16 eV and work of separation 2.38 J/m², with a bare work function of 4.03 eV for Ti₅Si₄ and Si–N nearest across (its joined cell's furthest atom, of Si, moved 0.56 Å)", "in the same DFT with Ti₅Si₄ ending in Ti, Si₂ at 0.5 Å, Ti₂ at 1.1 Å, Si₂ at 1.8 Å, which ranks 0.47 J/m² behind: contact potential +1.54 eV and work of separation 1.98 J/m², with a bare work function of 4.41 eV for Ti₅Si₄ and Si–N nearest across (its joined cell's furthest atom, of Ti, moved 1.03 Å)"], "bonding": "shortest distance across 1.90 Å (Si–N, the film's atom first); contacts within 1.17 times their covalent radii and 0.7 Å of both atoms' shortest: Si–N 2.2 per nm² at 1.90 Å, Ti–N 6.7 per nm² at 1.99–2.27 Å, Si–Ti 2.2 per nm² at 2.71 Å, Ti–Ti 4.5 per nm² at 2.91–3.23 Å", "structure": {"cell_A": [[2.993, 5.986, 0.0], [-5.986, 2.993, 0.0], [0.0, 0.0, 38.4]], "symbols": "Ti N Ti N Ti N Ti N Ti N Ti N Ti N Ti N Ti N Ti N Ti N Ti N Ti N Ti N Ti N Ti N Ti N Ti N Ti N Ti N Ti N Ti N Ti N Ti N Ti N Ti N Ti N Ti N Ti N Ti N Ti Si Si Ti Ti Si Si Ti Ti Ti Si Si Ti Ti Si Si Ti Ti Ti Si Si Ti Ti Si Si Ti Ti Ti Si Si Ti Ti Si Si Ti Ti", "substrate_atoms": 60, "positions_from_the_learned_potential_A": [[-1.5, 4.49, 7.56], [-2.99, 2.99, 7.38], [-3.0, 2.99, 9.56], [-1.5, 4.49, 9.54], [-1.5, 4.49, 11.64], [-2.99, 2.99, 11.67], [-3.0, 3.0, 13.77], [-1.5, 4.49, 13.78], [-1.51, 4.5, 15.93], [-3.0, 2.99, 15.87], [-2.98, 3.01, 17.94], [-1.5, 4.49, 18.12], [-1.5, 7.48, 7.56], [-2.99, 5.99, 7.38], [-3.0, 5.98, 9.56], [-1.5, 7.48, 9.54], [-1.5, 7.48, 11.64], [-2.99, 5.98, 11.67], [-2.99, 5.99, 13.78], [-1.49, 7.48, 13.78], [-1.5, 7.47, 15.94], [-2.99, 5.99, 15.92], [-2.97, 6.02, 18.1], [-1.46, 7.48, 18.05], [-4.49, 4.49, 7.56], [-5.98, 2.99, 7.38], [2.99, 5.98, 9.56], [-4.49, 4.49, 9.54], [-4.49, 4.49, 11.64], [-2.99, 8.98, 11.67], [-2.99, 8.97, 13.77], [-4.49, 4.49, 13.76], [-4.49, 4.5, 15.9], [-5.98, 2.99, 15.88], [2.95, 5.93, 17.98], [-4.51, 4.51, 17.95], [1.5, 4.49, 7.56], [0.0, 2.99, 7.38], [-0.0, 2.99, 9.56], [1.5, 4.49, 9.54], [1.49, 4.49, 11.64], [-0.0, 2.99, 11.67], [0.01, 3.0, 13.77], [1.5, 4.49, 13.75], [1.51, 4.49, 15.87], [-0.0, 2.99, 15.85], [-0.02, 3.06, 17.89], [1.49, 4.49, 17.97], [-1.5, 1.49, 7.56], [0.0, 5.99, 7.38], [-0.0, 5.98, 9.56], [-1.5, 1.49, 9.54], [-1.5, 1.5, 11.64], [-0.0, 5.98, 11.67], [-0.01, 5.98, 13.78], [-1.5, 1.5, 13.74], [-1.5, 1.49, 15.83], [-0.01, 5.98, 15.9], [0.04, 5.93, 17.96], [-1.5, 1.48, 17.83], [0.46, 4.27, 30.93], [-3.06, 8.11, 31.02], [-1.98, 3.47, 30.63], [-2.55, 5.82, 30.18], [-1.0, 1.27, 30.12], [-0.14, 6.17, 29.47], [1.12, 2.42, 29.4], [-4.03, 2.79, 29.12], [2.02, 4.8, 28.61], [-0.84, 3.85, 28.17], [-1.81, 6.54, 27.84], [-0.0, 1.15, 27.71], [0.63, 6.77, 27.11], [-3.85, 5.32, 27.06], [-2.74, 3.2, 26.54], [0.9, 4.42, 26.34], [-2.41, 8.3, 25.98], [-1.43, 5.36, 25.59], [-0.46, 2.45, 25.2], [-0.1, 7.53, 24.8], [-3.77, 6.34, 24.68], [-3.44, 3.96, 24.23], [0.98, 5.45, 23.99], [0.16, 0.57, 23.54], [-1.15, 4.19, 23.21], [-1.88, 6.94, 23.03], [-1.94, 1.87, 22.42], [0.94, 2.89, 22.4], [-4.03, 3.34, 21.9], [-0.03, 5.58, 21.59], [2.47, 5.69, 21.17], [-1.75, 4.12, 20.33], [-3.14, 6.24, 20.76], [-1.41, 1.63, 19.72], [-1.07, 7.56, 20.11], [-4.81, 4.58, 19.9]], "relaxed_positions_A": [[-1.5, 4.49, 7.56], [-2.99, 2.99, 7.38], [-3.0, 2.99, 9.56], [-1.5, 4.49, 9.54], [-1.5, 4.49, 11.64], [-2.99, 2.99, 11.67], [-2.99, 2.99, 13.77], [-1.5, 4.49, 13.77], [-1.51, 4.5, 15.9], [-3.0, 3.0, 15.87], [-2.99, 3.03, 17.95], [-1.5, 4.48, 18.12], [-1.5, 7.48, 7.56], [-2.99, 5.99, 7.38], [-3.0, 5.98, 9.56], [-1.5, 7.48, 9.54], [-1.5, 7.48, 11.64], [-2.99, 5.98, 11.67], [-2.99, 5.99, 13.77], [-1.5, 7.48, 13.77], [-1.5, 7.49, 15.94], [-2.99, 5.99, 15.91], [-2.97, 6.01, 18.09], [-1.45, 7.48, 18.04], [-4.49, 4.49, 7.56], [-5.98, 2.99, 7.38], [2.99, 5.98, 9.56], [-4.49, 4.49, 9.54], [-4.49, 4.49, 11.64], [-2.99, 8.98, 11.67], [-3.0, 8.97, 13.77], [-4.49, 4.49, 13.76], [-4.5, 4.5, 15.92], [-5.97, 2.99, 15.9], [2.95, 5.91, 18.0], [-4.53, 4.51, 17.96], [1.5, 4.49, 7.56], [0.0, 2.99, 7.38], [-0.0, 2.99, 9.56], [1.5, 4.49, 9.54], [1.49, 4.49, 11.64], [-0.0, 2.99, 11.67], [0.01, 3.0, 13.78], [1.5, 4.49, 13.75], [1.52, 4.49, 15.84], [-0.0, 3.0, 15.86], [-0.0, 3.07, 17.88], [1.48, 4.49, 17.97], [-1.5, 1.49, 7.56], [0.0, 5.99, 7.38], [-0.0, 5.98, 9.56], [-1.5, 1.49, 9.54], [-1.5, 1.5, 11.64], [-0.0, 5.98, 11.67], [-0.01, 5.99, 13.77], [-1.5, 1.5, 13.75], [-1.5, 1.46, 15.85], [-0.01, 5.98, 15.91], [0.02, 5.93, 17.97], [-1.5, 1.49, 17.84], [0.46, 4.25, 30.97], [-3.06, 8.1, 31.07], [-1.97, 3.46, 30.68], [-2.54, 5.81, 30.23], [-1.0, 1.26, 30.16], [-0.13, 6.16, 29.51], [1.13, 2.4, 29.45], [-4.03, 2.78, 29.17], [2.02, 4.79, 28.65], [-0.84, 3.84, 28.22], [-1.81, 6.53, 27.89], [0.0, 1.14, 27.76], [0.63, 6.76, 27.16], [-3.84, 5.31, 27.11], [-2.74, 3.19, 26.58], [0.91, 4.41, 26.39], [-2.41, 8.29, 26.03], [-1.43, 5.35, 25.64], [-0.45, 2.44, 25.25], [-0.09, 7.52, 24.85], [-3.77, 6.33, 24.72], [-3.44, 3.95, 24.26], [0.98, 5.43, 24.02], [0.16, 0.55, 23.57], [-1.14, 4.19, 23.25], [-1.89, 6.97, 23.07], [-1.94, 1.86, 22.47], [0.96, 2.87, 22.44], [-4.04, 3.32, 21.93], [-0.06, 5.61, 21.64], [2.44, 5.67, 21.18], [-1.77, 4.12, 20.34], [-3.14, 6.23, 20.78], [-1.42, 1.66, 19.74], [-1.08, 7.59, 20.11], [-4.81, 4.57, 19.93]], "largest_force_eV_per_A": 0.039}, "run_times": ["structure search with the learned potential PET-MAD and D3 (96 atoms): 180 s on 16 vCPUs (AMD EPYC).", "r²SCAN+rVV10 relaxation of a slab in our DFT code, 7 runs (36 to 96 atoms): 52 to 791 s each on 16 vCPUs (AMD EPYC, Intel Xeon).", "r²SCAN+rVV10 single point of a slab in our DFT code, 7 runs (36 to 96 atoms): 31 to 281 s each on 16 vCPUs (AMD EPYC, Intel Xeon)."]}